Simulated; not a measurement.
{"formula": "CaTe2O5", "space_group": "P2_1/c", "property": "point defect", "of": {"defect": "interstitial O"}, "method": {"name": "HSE06 supercell at one k-point, with the atoms held where r²SCAN left them after a search in PBEsol, and corrected for its size", "program": "VASP 6.6.1, with our DFT code for the band gap and the permittivities, and pydefect 0.10.1 for the correction"}, "notes": ["Charges from +2 to −2 were calculated, in a supercell of 64 atoms whose images lie 11.1 Å apart. There, at one mean-value k-point, away from Γ, VASP relaxed 16 defect structures with PBEsol, and then, with r²SCAN, the best at each charge that the defect held. A relaxation stops, often at its first step in the second functional, once it is predicted to gain under 4 meV more in the first or 8 meV in the second, and that gain is counted. One that runs out of steps may have up to 50 meV left. The size correction (after Kumagai and Oba) uses a static permittivity of 8.5 to 19.4 by axis.", "VASP then ran HSE06 on six of the defect's structures and on the perfect cell, with the atoms held. Those are the states that were stable in r²SCAN or might become so, and the hybrid hasn't tested any other charge. The valence-band top is the perfect cell's highest level, moved by r²SCAN's step from its k-point to the true top, and the gap of 4.7 eV is HSE06's by our DFT code. These values leave out spin–orbit coupling, which hardly changes the ground state's gap.", "Only its likeliest places were calculated, so a lower one may have been missed. Only the nearest neighbours are listed, so longer bonds may be left out.", "The remaining notes are on the crystal's structure and ground state.", "The gap in r²SCAN is typically 20 to 30% too narrow, by our tests."], "caution": "Some of these results are doubtful; see the notes after them.", "values": {"host_band_gap_eV": 4.72, "stable_charges": [2, 0, -2], "transition_levels": [{"charges": "+2/0", "above_valence_band_eV": 0.58, "below_conduction_band_eV": 4.14}, {"charges": "0/-2", "above_valence_band_eV": 2.65, "below_conduction_band_eV": 2.06}]}, "structure": {"cell": {"a": 9.469, "b": 5.735, "c": 11.093, "beta": 114.76}, "sites": [["Ca", "4e", 0.0221, 0.2012, 0.1396], ["Te", "4e", 0.2612, 0.6809, 0.2215], ["Te", "4e", 0.3492, 0.143, 0.4901], ["O", "4e", 0.1171, 0.6428, 0.5866], ["O", "4e", 0.1391, 0.511, 0.2855], ["O", "4e", 0.2043, 0.522, 0.8453], ["O", "4e", 0.2253, 0.0883, 0.5977], ["O", "4e", 0.4779, 0.6066, 0.0909]], "relaxed_in": "r²SCAN", "starting_structure": "a measured one from the Crystallography Open Database"}, "ground_state": {"method": "r²SCAN", "program": "our DFT code", "energy_above_hull_meV_per_atom": 0, "magnetic_order": "none"}, "notes_on_the_results": {"notes": ["As the Fermi level rises through the gap, the defect's charge goes from +2 to 0, then −2. (+2/0) lies 0.58 eV above the valence-band top and 4.14 eV below the conduction-band bottom. It takes more than one electron at once (negative U), and there the charge +1 lies 0.67 eV higher. (0/−2) lies 2.65 eV above the valence-band top and 2.06 eV below the conduction-band bottom. It takes more than one electron at once (negative U), and there the charge −1 lies 0.37 eV higher.", "Counting from the valence-band top, the study from r²SCAN's energies, in the same gap, has (+2/0) at 0.50 eV; (0/−2) at 2.59 eV.", "At a charge of −2, it has 1 Te at 1.86 Å. At a charge of 0, it has 1 Te at 1.80 Å. At a charge of +2, it has 1 O at 1.46 Å.", "At a charge of +2, HSE06 leaves a force of 1.0 eV/Å, net of any in the perfect cell, on an atom, so that state might gain up to some tenths of an eV by relaxing.", "In the study in r²SCAN, the last hole at a charge of +2 is bound hardly more deeply, if at all, than one that traps itself in the perfect crystal, which gains 0.78 eV with its self-interaction avoided. So it may belong or pass to the host, and that charge may not be stable. HSE06 often makes so wide a gap too narrow, by a few tenths of an eV or, in the widest, by over 2 eV, so levels may lie further from one edge or both than is given, and one just inside the true gap may be missed."], "on_the_method": {"known_error": "This sort of defect wasn't checked systematically, but donors' levels deeper than 0.1 eV were 0.3 eV from measured ones on average, and anion vacancies' 0.5 eV."}}, "run_times": {"this_property": ["Our DFT code, r²SCAN single point (32 atoms, 16 k-points): 23 s on 4 vCPUs (Intel Xeon 6975P-C).", "Our DFT code, HSE06 single point with band energies (32 atoms, 12 k-points, bands at 1 k-point): 3.1 min on 16 vCPUs (AMD EPYC).", "Our DFT code, r²SCAN single point with band energies (32 atoms, 45 k-points, bands at 4 k-points): 37 s on 16 vCPUs (Intel Xeon).", "Our DFT code, r²SCAN DFPT Γ-point phonons, permittivity and Born charges with their ground state (32 atoms, 16 k-points, further k-points of its own for the field's response): 2.4 min on 16 vCPUs (Intel Xeon).", "pydefect, finite-size charge corrections, 27 runs: 2 to 5 s each on 4 vCPUs, summing to 69 s.", "Its runs, timed or not, include those on the perfect crystal, and the semilocal search for the defect's structures."]}}